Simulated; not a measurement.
{"formula": "BaFeRuP2", "space_group": "I-4m2", "property": "relaxed structure and formation energy", "method": {"name": "r²SCAN", "program": "dft", "known_error": "On magnetic metals in our tests, it missed measured formation enthalpies by 0.08 eV per atom and volumes by 2% on average. Its competing phases and elements may have used any of our builds. Put on one zero, their energies agreed within 0.13 meV per atom in nine of ten, but about one magnetic run in fifty ended in another state."}, "notes": ["A learned potential took the relaxation's first steps, and DFT finished it. No distortion of lower symmetry was looked for, except any that an order of spins or orbitals brings, so the crystal may be unstable against one.", "The hull is built from a list of measured and predicted phases of these elements, in the same method. Most of those were relaxed by a learned potential and then loosely by DFT, which in a few left the potential's cell as it was.", "In our tests the cohesive energies of 22 transition metals missed by 0.4 eV per atom on average, and a compound carries its elements' errors in proportion.", "The states at the Fermi level are averaged over about 0.1 eV.", "Our list of phases has no other structure of this formula, so none was compared.", "r²SCAN puts the magnetic metals Cr, Fe and Co too low in energy beside many of their compounds, so one that has been made can seem unstable, most of all where that element is among its competing phases. In our tests, the formation energies of CoSb, Co₂P, Zr₂Co, HfCo₂, FeGe, FeSi and Cr₃Si lay about 0.1 to 0.2 eV per atom above measured ones, but those of Pt's alloys with Cr or Fe (CrPt₃, FePt, FePt₃ and Fe₃Pt) lay about as far below.", "r²SCAN can give a metal moments that are too large, or that the real one lacks, and can choose the wrong order."], "structure": {"cell": {"a": 3.921, "c": 12.603}, "sites": [["Ba", "2a", 0, 0, 0], ["Fe", "2c", 0, 0.5, 0.25], ["Ru", "2d", 0, 0.5, 0.75], ["P", "4e", 0, 0, 0.3453]], "relaxed_in": "r²SCAN", "before_relaxation": {"source": "a calculated one from the Alexandria database", "space_group": "I-4m2", "cell": {"a": 3.949, "c": 12.339}, "sites": [["Ba", "2a", 0, 0, 0], ["Fe", "2c", 0, 0.5, 0.25], ["Ru", "2d", 0, 0.5, 0.75], ["P", "4e", 0, 0, 0.342]]}}, "values": {"formation_energy_eV_per_atom": -0.9, "energy_above_hull_meV_per_atom": 48, "cohesive_energy_eV_per_atom": 4.85, "band_gap_eV": 0.0, "states_at_fermi_level_per_eV_per_atom": 0.21, "unenhanced_sommerfeld_coefficient_mJ_per_K2_per_mol_of_atoms": 0.51, "density_g_per_cm3": 6.1, "volume_Å3_per_atom": 19.38, "magnetic_order": "antiferromagnetic", "kind_of_order_is_decided_in_this_method": true, "net_moment_μB_per_formula_unit": 0.0, "dimensions_of_bonding": 3, "is_polar": false, "nearest_neighbours_Å": {"Fe–P": 2.3, "Ru–P": 2.3, "Ba–P": 3.39}, "neighbours": {"Ba": "8 P at 3.39 Å [BaP₈ cube]", "Fe": "4 P at 2.30 Å and 4 Ru at 2.77 Å [FeP₄ tetrahedron, angles 106 to 117°]", "Ru": "4 P at 2.30 Å and 4 Fe at 2.77 Å [RuP₄ tetrahedron, angles 106 to 117°]", "P": "2 Fe at 2.30 Å, 2 Ru at 2.30 Å and 4 Ba at 3.39 Å"}, "shortest_distances_of_other_pairs_Å": {"Ba–Fe": 3.71, "Ba–Ru": 3.71, "Ba–Ba": 3.92, "Fe–Fe": 3.92, "Ru–Ru": 3.92}, "lowest_mixture_of_other_formulas": [{"formula": "BaFe2P2", "space_group": "I4/mmm", "share_of_atoms": 0.5, "formation_energy_eV_per_atom": -0.812, "structure_is_from": "the Materials Project"}, {"formula": "BaRu2P2", "space_group": "I4/mmm", "share_of_atoms": 0.5, "formation_energy_eV_per_atom": -1.083, "structure_is_from": "the Materials Project"}], "energy_above_that_mixture_meV_per_atom": 48}, "notes_on_the_results": {"notes": ["Through its 8 P, Ba shares faces with 4 Ba, edges with 4 Ba, 4 Fe and 4 Ru, and corners with 8 Fe and 8 Ru. Through its 4 P, Fe shares edges with 4 Ba and 4 Ru, and corners with 8 Ba and 4 Fe (Fe–P–Fe 117°). Through its 4 P, Ru shares edges with 4 Ba and 4 Fe, and corners with 8 Ba and 4 Ru (Ru–P–Ru 117°).", "The formation energy is relative to bcc Ba, ferromagnetic bcc Fe, hcp Ru and black P (measured enthalpies usually start from red P or else from white P, which lies higher).", "It has no gap, as the valence and conduction bands overlap, by at least 0.22 eV."]}, "run_times": {"relaxation_and_ground_state": ["The learned potential PET-OMat, first guess at the structure, which DFT may not use (5 atoms): 10 s on 4 vCPUs (AMD EPYC).", "r²SCAN single point, 16 runs: from 9 s (5 atoms, 512 k-points, light settings) to 50 s (5 atoms, 972 k-points, spin-polarised) on 4 vCPUs, summing to 6.9 min.", "r²SCAN single point, 6 runs (spin-polarised): from 14 s (10 atoms, 288 k-points, light settings) to 53 s (20 atoms, 144 k-points, light settings) on 16 vCPUs (AMD EPYC), summing to 2.3 min.", "r²SCAN relaxation, 3 runs (5 atoms, 400 k-points, spin-polarised): from 31 s to 38 s (both of those: 6 steps) on 4 vCPUs, summing to 1.7 min.", "r²SCAN relaxation, 3 runs (spin-polarised): from 11 s (5 atoms, 400 k-points, 6 steps) to 20 s (10 atoms, 200 k-points, 6 steps) on 16 vCPUs (AMD EPYC), summing to 51 s.", "r²SCAN single point, 3 runs (5 atoms, spin-polarised, light settings): from 28 s (400 k-points) to 56 s (576 k-points) on 4 vCPUs, summing to 2.0 min.", "r²SCAN single point with band energies, 4 runs (10 atoms, 480 k-points, spin-polarised): from 20 s (bands at 52 k-points) to 70 s (bands at 624 k-points) on 16 vCPUs (AMD EPYC), summing to 2.5 min.", "Together these used 2.2 vCPU-hours."]}}